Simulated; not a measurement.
{"formula": "Ti4SbAsN2", "space_group": "P-6m2", "property": "optical response and colour of a metal", "method": {"name": "r²SCAN", "program": "dft", "known_error": "In our tests on 21 metals, its reflectance near 633 nm missed the measured one by 4 percentage points in the median, but by 19 to 28 in copper, TiN and AuAl₂, and in an earlier test by 38 in VN."}, "notes": ["The spectrum is that of independent particles, without local fields or spin–orbit coupling. The free electrons' damping isn't calculated, but taken as 0.1 eV. The transitions between bands are smeared by 0.1 eV, and their lifetimes, which would smooth peaks and dips, are left out.", "A reflectance is a flat surface's at normal incidence, and the colour is that of its mirror reflection in daylight. They and ε are means over polarisations. The film is free-standing and has that mean ε, and the sunlight is AM1.5G. The sphere is far smaller than the wavelength, and a value for a range is a mean over photon energy.", "The lowest plasmon is taken as the first energy at which ε₁ rises through zero with an ε₂ under 2, or under 5 if that zero is sharp. The strongest peak of energy loss can lie far higher. Over 8 eV ε₁ often grazes zero, so the plasmon can be many eV wide, and another zero could have counted. Its energy hasn't been tested against measurement."], "structure": {"cell": {"a": 3.222, "c": 12.157}, "sites": [["Ti", "2g", 0, 0, 0.3492], ["Ti", "2h", "1/3", "2/3", 0.1781], ["Sb", "1a", 0, 0, 0], ["As", "1d", "1/3", "2/3", 0.5], ["N", "2i", "2/3", "1/3", 0.2621]], "relaxed_in": "r²SCAN", "starting_structure": "a calculated one from the Open Quantum Materials Database"}, "values": {"unscreened_plasma_energy_of_free_electrons_eV": 3.96, "least_unscreened_plasma_energy_over_polarisations_eV": 3.7, "polarisation_of_plasmon_and_onset": "none, as they are those of the mean ε", "lowest_plasmon_eV": 17.14, "interband_onset_eV": null, "reflectance_percent": {"450 nm": 49, "550 nm": 53, "633 nm": 55, "650 nm": 55}, "permittivity_at_633_nm": {"ε1": -0.25, "ε2": 21}, "interband_ε2": {"0.5 eV": 49, "0.75 eV": 38, "1 eV": 42, "1.25 eV": 40, "1.5 eV": 28, "2 eV": 21, "3 eV": 14, "5 eV": 9.4}, "plasmonic_quality_−ε1/ε2_at_633_nm": 0.01, "colour_CIELAB": {"L*": 78, "a*": 1, "b*": 4, "C*": 4}, "sunlight_absorbed_by_an_opaque_piece_percent": 42, "daylight_through_a_10_nm_film_percent": 25, "width_of_hyperbolic_range_eV": 0.0, "absorption_of_a_small_sphere_in_water_um2_per_um3": {"400 to 700 nm": 16, "700 to 1350 nm": 4.6}, "mean_interband_ε2_from_800_to_2500_nm": 39}, "ground_state": {"method": "r²SCAN", "program": "dft", "energy_above_hull_meV_per_atom": 114, "magnetic_order": "none"}, "notes_on_the_results": {"notes": ["The free electrons' plasma energy is 3.96 eV (4.1 across c and 3.7 along c). The mean ε₁ first rises through zero at 0.77 eV, but with an ε₂ of 41 that is too damped to count as a plasmon. The lowest zero that is sharp, or has little loss, is the plasmon at 17.14 eV.", "Up to 8 eV, the mean ε₂ of the transitions between bands has a local peak of 10 at 7.0 eV. It is already over 1 at 0.3 eV, the lowest energy that is looked at, so no onset is given. A clear window, in which it stays under 1 just above the plasmon, is looked for only where the plasmon lies under 5 eV.", "At 633 nm, by axis, ε is −1.9 + 17i across c and 3.0 + 29i along c. Depending on the polarisation, it reflects 53% across c and 58% along c, a contrast of 5 points.", "The absorption of a small sphere of it in water has no strong, clear peak between 0.5 and 5 eV, but rises to 52 μm² per μm³ by 5 eV. The sphere's plasmon needs ε₁ near −3.5 and a small ε₂.", "From 4.04 eV to 4.99 eV, ε₁ is negative for one polarisation and positive for another, and that is the widest of several such stretches. But to count as hyperbolic it has to be larger in size than ε₂ in both, and no such range is 0.05 eV wide. Within that stretch it comes nearest at 4.68 eV, where ε is −1.6 + 9.3i across c and 3.5 + 9.7i along c."]}, "run_times": {"this_property": ["r²SCAN single point with independent-particle optics (8 atoms, 784 k-points, 101 bands, k·p interpolation between the k-points): 81 s on 4 vCPUs (AMD EPYC)."]}}